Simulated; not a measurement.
{"formula": "Ag10Si3S11", "space_group": "P-1", "property": "point defect", "of": {"defect": "F on S's site", "site": ["S", "2i", 0.285, 0.1564, 0.609]}, "method": {"name": "r²SCAN supercell at one k-point, searched from several starting structures in PBEsol, corrected for its size, and set against HSE06's band edges", "program": "VASP 6.6.1, with our DFT code for the band edges and the permittivity, and pydefect 0.10.1 for the correction"}, "notes": ["F₂ is taken as no richer than at 1000 K and 1 bar, and all else is at 0 K.", "Only the nearest neighbours are listed, so longer bonds may be left out.", "The remaining notes are on the crystal's structure and ground state.", "r²SCAN puts Cu's and Ag's filled d levels too high, so such a compound's gap is typically 0.6 to 1.1 eV too narrow, and can close."], "caution": "Some of these results are doubtful; see the notes after them.", "structure": {"cell": {"a": 6.433, "b": 12.389, "c": 13.569, "alpha": 68.7, "beta": 80.06, "gamma": 79.15}, "sites": [["Ag", "2i", 0.0087, 0.2668, 0.3129], ["Ag", "2i", 0.0588, 0.687, 0.4706], ["Ag", "2i", 0.1143, 0.9625, 0.6534], ["Ag", "2i", 0.2051, 0.5852, 0.0357], ["Ag", "2i", 0.2349, 0.4007, 0.8316], ["Ag", "2i", 0.2864, 0.8375, 0.1225], ["Ag", "2i", 0.2851, 0.3615, 0.6297], ["Ag", "2i", 0.3278, 0.0234, 0.9009], ["Ag", "2i", 0.3916, 0.9674, 0.2989], ["Ag", "2i", 0.3367, 0.7308, 0.8108], ["Si", "2i", 0.1938, 0.1793, 0.0639], ["Si", "2i", 0.3024, 0.5137, 0.3021], ["Si", "2i", 0.4845, 0.2094, 0.4604], ["S", "2i", 0.0168, 0.5258, 0.6647], ["S", "2i", 0.0312, 0.3285, 0.1049], ["S", "2i", 0.1053, 0.0175, 0.1782], ["S", "2i", 0.1111, 0.2021, 0.911], ["S", "2i", 0.1945, 0.8639, 0.5141], ["S", "2i", 0.285, 0.1564, 0.609], ["S", "2i", 0.3232, 0.6796, 0.3084], ["S", "2i", 0.3954, 0.1718, 0.3365], ["S", "2i", 0.4704, 0.4962, 0.1577], ["S", "2i", 0.4705, 0.8186, 0.9456], ["S", "2i", 0.4819, 0.3963, 0.4295]], "relaxed_in": "r²SCAN", "starting_structure": "a calculated one from the Materials Project"}, "values": {"host_band_gap_eV": 2.01, "stable_charges": [1, -1], "transition_levels": [{"charges": "+1/-1", "above_valence_band_eV": 1.57, "below_conduction_band_eV": 0.44}], "formation_energy_with_fermi_level_at_valence_band_top_eV": {"+1": 0.02, "0": 1.81, "-1": 3.16}, "formation_energy_with_fermi_level_in_mid_gap_eV": 1.02, "growth_for_these_energies": {"favours_the_defect": "most", "chemical_potentials_from_elements_at_0_K_eV": {"F": -3.93, "S": -0.55}, "in_equilibrium_with": ["elemental Ag", "solid SiS₂ from the Materials Project", "solid SiF₄ from the Materials Project"]}, "capture_of_a_carrier": {"charge_before": -1, "captures": "hole", "zero_phonon_line_eV": 1.35, "relaxation_energy_eV": 0.46, "mean_phonon_energy_meV": 20, "huang_rhys_factor": null, "classical_barrier_to_nonradiative_capture_eV": 0.43, "emission_peak_if_radiative_eV": 0.89, "emission_width_at_300_K_eV": 0.37}}, "ground_state": {"method": "r²SCAN", "program": "our DFT code", "energy_above_hull_meV_per_atom": 0, "magnetic_order": "none"}, "notes_on_the_results": {"notes": ["Charges from +1 to −1 were calculated, in a supercell of 96 atoms whose images lie 12.8 Å apart. There, at one mean-value k-point, away from Γ, VASP relaxed 13 defect structures with PBEsol, and then, with r²SCAN, the best at each charge that the defect held. A relaxation stops, often at its first step in the second functional, once it is predicted to gain under 4 meV more in the first or 8 meV in the second, and that gain is counted. One that runs out of steps may have up to 50 meV left. The size correction (after Kumagai and Oba) uses a static permittivity of 11.3 to 14.7 by axis. Of three sites it is on the one that is lowest at a charge of +1, by 0.29 and 0.49 eV in PBEsol. Its other charges were started only there, and on another site its levels may differ. Of the eleven sites that S has, only three were calculated.", "Aligned by the mean electrostatic potential, HSE06's valence-band top lies 0.48 eV below r²SCAN's, and its conduction-band bottom 0.15 eV above r²SCAN's, whose gap is 1.38 eV with the supercell's settings. Unless it is said below, a deep level stays put while those edges move, so its depth changes by that edge's shift.", "The level (+1/−1) takes more than one electron at once (negative U), and there the charge 0 lies 0.22 eV higher.", "At a charge of +1, it has 1 Si at 1.62 Å, where S had 1 Si at 2.15 Å and 4 Ag at 2.56 to 2.74 Å (of which 4 Ag are now 3.08 to 3.36 Å away), and lies 0.6 Å off the site, and one Ag atom has moved 1.0 Å away from the defect's site. At a charge of −1, it has 1 Si at 1.63 Å and 1 Ag at 2.63 Å, where S had 1 Si at 2.15 Å and 4 Ag at 2.56 to 2.74 Å (of which 3 Ag are now 2.91 to 3.14 Å away), and lies 1.1 Å off the site, and one Ag atom has moved 1.4 Å off its site.", "At a charge of −1 the defect can capture a hole from the valence-band top, which frees 1.35 eV. The atoms then move, by 19.2 amu^½ Å in mass-weighted distance, and give 0.46 eV to phonons, so the emission peaks at 0.89 eV. Of that relaxation, 0.10 eV is the correction for the cell's size, mostly for the ions' polarisation beyond it. The motion and its forces are only those within the cell. By the forces that set off that motion, the phonons' mean energy is 20 meV, and so the Huang–Rhys factor is 23. That makes the band 0.23 eV wide at half its height in the cold, and 0.37 eV at 300 K. The two states' parabolas cross 0.43 eV up, which is the classical barrier to capture without light. Any error in HSE06's gap passes into these energies. This capture is at the level (0/−1), 1.35 eV above the valence-band top and 0.66 eV below the conduction-band bottom. That isn't among the levels above, since the state at a charge of 0 misses being stable by 0.22 eV where it comes nearest. In that state, with one unpaired electron and 57% of the atoms' spin on four Ag and one S, it has 1 Si at 1.63 Å and 1 Ag at 2.71 Å, where S had 1 Si at 2.15 Å and 4 Ag at 2.56 to 2.74 Å (of which 3 Ag are now 3.09 to 3.22 Å away), and lies 0.8 Å off the site, and one Ag atom has moved 1.9 Å off its site. Stiff modes rule the phonons' mean energy, and far softer ones the atoms' motion, so that Huang–Rhys factor can't be trusted. In our tests in GaN, this method's emission peaks were 0.15 to 0.9 eV too low.", "The remaining notes are on the crystal's structure and ground state.", "The crystal's relaxation moved far from the starting structure."], "on_the_method": {"known_error": "Twenty donors' levels were 0.15 eV from measured ones on average, but the seven deeper than 0.1 eV were 0.4 off and the worst 1.4; formation energies were 0.5 eV off for Schottky and Frenkel pairs, nearly all in halides, and a like calculation of neutral oxygen vacancies was 0.8 eV off."}}, "run_times": {"this_property": ["Our DFT code, r²SCAN single point (48 atoms, 12 k-points): 7 s on 16 vCPUs (AMD EPYC).", "Our DFT code, HSE06 single point with band energies (48 atoms, 6 k-points, bands at 1 k-point): 4.8 min on 32 vCPUs (Intel Xeon).", "Our DFT code, r²SCAN single point with band energies (48 atoms, 30 k-points, bands at 4 k-points): 61 s on 16 vCPUs (Intel Xeon).", "Our DFT code, r²SCAN DFPT Γ-point phonons, permittivity and Born charges with their ground state (48 atoms, 24 k-points, further k-points of its own for the field's response): 38 min on 16 vCPUs (Intel Xeon).", "Our DFT code, r²SCAN DFPT Γ-point phonons with their ground state (48 atoms, 72 k-points): 70 min on 16 vCPUs (Intel Xeon).", "pydefect, finite-size charge corrections, 13 runs: 2 to 3 s each on 4 vCPUs (Intel Xeon), summing to 27 s.", "Its runs, timed or not, include those on the perfect crystal, and any on an element, but not those behind its hull of competing phases."]}}